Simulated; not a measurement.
{"fragment": "CH2C(C)OH", "formula": "C3H3O", "face": "Rh(211)", "about": "Part of a network of reactions for the thermal atomic layer deposition of Rh on itself. The slab was cut from the crystal at rev-vdW-DF2's lattice (a = 3.811 Å), and is 8.4 Å thick, with its lowest 50% of atoms held. It has (111) terraces three atoms wide, between (100) steps. In rev-vdW-DF2's tests of this slab with Cl, CO and an adatom, a finer k-mesh than the energies' moved an energy of adsorption by up to 0.02 eV (1.3%), a wider cell (where the site was the same) by 0.006 eV (0.4%), and more held layers by 0.03 eV (1.7%), where the percentages are of those energies' mean size. The clean slab has no moment in rev-vdW-DF2, but r²SCAN+rVV10 has a magnetic state that is 2 meV an atom lower, which isn't used.", "method": "Plane-wave PAW DFT. rev-vdW-DF2 made the structures and vibrations, from starts that learned potentials proposed, and r²SCAN+rVV10, optB88-vdW and RPBE are single points on those structures. optB88-vdW is close kin to rev-vdW-DF2, so their agreement shows little, and RPBE has no dispersion, so it binds large fragments too weakly. A star marks what is adsorbed. Each fragment is alone in its cell on a clean face, where a film that grows is crowded and rough. Energies are electronic, with no zero-point energy unless they say so. The slab is Rh72, with its lowest 36 atoms held, in a cell of 1.07 nm² by 25 Å, with a dipole correction. Its k-mesh is 2×2 shifted for structures and 3×3 for energies, which are extrapolated from a Gaussian smearing of 0.2 eV. Each energy had a search for lower electronic states. rev-vdW-DF2's also tested for a magnet, and the other methods have spin only where it found one. Free molecules and solids were relaxed in rev-vdW-DF2 too, in cells and meshes of their own, and each method has one cutoff for them and the slab. Atoms count as bonded within 1.22 times the sum of their covalent radii plus 0.1 Å, and hollows of different stacking aren't told apart. Wavenumbers are with the slab held still, so by the reduced mass the stretch of a bond to one of its atoms is too low, by up to about half where that atom is much the lighter.", "search": "The learned potential PET-MAD relaxed 112 starts, which were made by docking it at random sites. It then tried 64 changes to the lowest. Another learned potential relaxed 144 more starts. DFT relaxed 5 of the proposed structures.", "known_errors": ["Against 9 binding energies of H, O and small molecules on Ru, Rh and Ir, derived from measurements, the mean absolute error was 0.33 eV (29% of the mean size) in rev-vdW-DF2, 0.49 (43%) in r²SCAN+rVV10, 0.33 (29%) in optB88-vdW and 0.29 (25%) in RPBE. In rev-vdW-DF2, all of them were too strong. RPBE's error is mostly that of NH₃ and two alkanes, which it binds too weakly or not at all. In rev-vdW-DF2, 7 differences between them of over 0.2 eV (0.61 on average) were 25% off, and 100% had the right sign. So rev-vdW-DF2 missed our pass mark (0.2 eV and 25%, with differences under 50% off and 85% right in sign). Trends between faces are barely tested. No measured case had a halogen, a precursor or a large ligand, or was on Mo or a compound.", "A random 75 early fragments were searched again, about three times as hard and from another seed. In rev-vdW-DF2 that found a state over 0.1 eV lower (3% of a mean formation energy) in 6 of them, by at most 0.8 eV. The larger ones among them had had about 50 to 65 starts on PET-MAD, where later ones have 112."], "first_starts_that_became_something_else_on_PET-MAD": {"cyclo[C(OH)CCH2]*": 2}, "formation_energy_eV": {"reaction": "3 CH4(g) + H2O(g) → CH2C(C)OH* + 5.5 H2(g)", "rev-vdW-DF2": 2.57, "r²SCAN+rVV10": 2.79, "optB88-vdW": 2.63, "RPBE": 4.06, "range": "1.49 eV, 49% of their mean size (0.22 eV without RPBE)", "signs": "agree"}, "in_rev-vdW-DF2": {"bonded": "C to 3 Rh; C to 1 Rh", "bonds_to_the_slab_Å": {"C1–Rh(s)": [1.99, 1.99, 2.0], "C3–Rh(s)": [2.16]}, "own_bonds_Å": {"C1–C2": 1.45, "C2–C3": 1.43, "C3–H4": 1.1, "C3–H5": 1.09, "C2–O6": 1.35, "O6–H7": 0.99}, "bader_charge_e": -0.31, "bader_charges_e": {"C1": -0.34, "C2": 0.56, "C3": -0.11, "H4": 0.04, "H5": 0.06, "O6": -1.08, "H7": 0.55}, "work_function_eV": {"clean": 5.15, "with_it": 4.93}, "d_band_centre_of_the_bonded_atoms_when_clean_eV": -1.8, "largest_move_of_a_slab_atom_Å": 0.13, "wavenumbers_cm-1": "82 98 231 267 337 409 500 572 599 620 685 903 927 990 1171 1270 1347 1426 2920 3055 3263", "poses_and_their_eV_above_it_on_the_structures_mesh": [["C to 3 Rh; C to 1 Rh", 0.0], ["C to 4 Rh; C to 1 Rh (×2)", 0.06], ["C to 3 Rh; C to 1 Rh (×2)", 0.06], ["C to 3 Rh; C to 1 Rh (×2)", 0.1], ["C to 3 Rh; C to 1 Rh; C to 2 Rh; H to 1 Rh", 0.3]], "structure_Å": "C1 0.00 0.00 0.26; C2 -0.44 -0.90 1.30; C3 -1.80 -1.10 1.70; H4 -2.45 -0.22 1.59; H5 -1.94 -1.66 2.64; O6 0.50 -1.63 1.94; H7 1.35 -1.50 1.45; Rh(s) -0.71 -0.83 -1.42; Rh(s) 1.78 0.04 -0.62; Rh(s) -0.37 1.76 -0.59; Rh(s) -2.12 -2.50 0.08"}, "run_times": ["a search for a fragment's poses with the learned potential PET-MAD (79 atoms): 548 s on 16 vCPUs (Intel Xeon).", "relaxations with a learned potential, and not DFT (79 atoms): 20 s on one shared H100.", "rev-vdW-DF2 relaxation of a slab, 6 runs (72 to 79 atoms): 34 to 360 s each on 16 vCPUs (AMD EPYC, Intel Xeon).", "rev-vdW-DF2 single point on a slab, with a search for lower electronic states, 4 runs (72 to 79 atoms): 25 to 968 s each on 16 vCPUs (AMD EPYC, Intel Xeon).", "r²SCAN+rVV10 single point on a slab, with a search for lower electronic states, 2 runs (72 to 79 atoms): 122 to 514 s each on 16 vCPUs (AMD EPYC, Intel Xeon).", "optB88-vdW single point on a slab, with a search for lower electronic states, 2 runs (72 to 79 atoms): 38 to 77 s each on 16 vCPUs (AMD EPYC, Intel Xeon).", "RPBE single point on a slab, with a search for lower electronic states, 2 runs (72 to 79 atoms): 29 to 141 s each on 16 vCPUs (AMD EPYC, Intel Xeon).", "rev-vdW-DF2 force constants of an adsorbate by finite differences in the DFT code, 2 runs (79 atoms): 555 to 669 s each on 16 vCPUs (Intel Xeon)."]}